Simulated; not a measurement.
{"formula": "SrNb2V2O11", "space_group": "R-3m", "property": "spin–orbit splittings at the band edges", "method": {"name": "r²SCAN with spin–orbit coupling", "program": "dft", "known_error": "In our tests on 11 semiconductors with no atom heavier than tellurium, r²SCAN's split-off energies were typically 5% under the measured ones (in Carrier and Wei, arXiv:cond-mat/0403409), while its gaps are usually too narrow, and its spin splittings have had only one test against measurement (Sakano et al., arXiv:1205.3005)."}, "notes": ["The bands, and so the gap, were made self-consistent with spin–orbit coupling, with no atom moved.", "The crystal has an inversion, which with time reversal keeps every level twofold, so no band's spins are split.", "Coordinates of k are in the reciprocal axes of the conventional cell.", "The remaining notes are on the crystal's structure and ground state.", "In our tests on thirteen oxides of pentavalent V, the gap in r²SCAN was from 13% narrower than the measured one to 30% wider, and more often wider."], "structure": {"cell": {"a": 5.548, "c": 26.999}, "sites": [["Sr", "3a", 0, 0, 0], ["Nb", "6c", 0, 0, 0.1289], ["V", "6c", 0, 0, 0.3929], ["O", "6c", 0, 0, 0.3325], ["O", "9d", 0.5, 0, 0.5], ["O", "18h", 0.1607, 0.8393, 0.0787]], "relaxed_in": "r²SCAN", "starting_structure": "a calculated one, made by putting other elements into a structure from the Materials Project or the Crystallography Open Database and relaxing it with the learned potential PET-OMat"}, "values": {"r²SCAN_gap_without_the_coupling_eV": 2.62, "r²SCAN_gap_with_the_coupling_eV": 2.58, "valence_top_at": "zone-boundary point k = (0, 0, 1.5)", "conduction_bottom_at": "Γ", "valence_spin_splitting_meV": 0, "valence_spin_splitting_coefficient_α_eV_Å": 0, "conduction_spin_splitting_meV": 0, "conduction_spin_splitting_coefficient_α_eV_Å": 0}, "measured": ["Measured on SrNb2V2O11 (Cm): band gap 2.01 eV (powder, UV-vis diffuse reflectance)."], "ground_state": {"method": "r²SCAN", "program": "dft", "energy_above_hull_meV_per_atom": 5, "magnetic_order": "none"}, "notes_on_the_results": {"notes": ["Without the coupling, neither edge is a threefold level that lies clear of the other bands, so no split-off energy is given."]}, "run_times": {"this_property": ["r²SCAN+SOC single point with band energies (16 atoms, 32 k-points, with a search for the band edges over many further k-points): 8 s on 16 vCPUs (AMD EPYC)."]}}